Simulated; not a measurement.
{"formula": "K2PbGeO4", "space_group": "Pmn2_1", "property": "spin–orbit splittings at the band edges", "method": {"name": "r²SCAN with spin–orbit coupling", "program": "dft", "known_error": "In our tests on 11 semiconductors with no atom heavier than tellurium, r²SCAN's split-off energies were typically 5% under the measured ones (in Carrier and Wei, arXiv:cond-mat/0403409), while its gaps are usually too narrow, and its spin splittings have had only one test against measurement (Sakano et al., arXiv:1205.3005)."}, "notes": ["The bands, and so the gap, were made self-consistent with spin–orbit coupling, with no atom moved.", "Coordinates of k are in the reciprocal axes of the conventional cell.", "The remaining notes are on the crystal's structure and ground state.", "The gap in r²SCAN is typically 20 to 30% too narrow, by our tests.", "With spin–orbit coupling a gap in r²SCAN is usually too narrow, so it needn't be nearer the real one than the gap without."], "values": {"r²SCAN_gap_without_the_coupling_eV": 3.67, "r²SCAN_gap_with_the_coupling_eV": 3.42, "valence_top_at": "near k = (0.48, 0.5, 0)", "conduction_bottom_at": "near k = (0.5, 0.01, 0.31)", "valence_spin_splitting_meV": 3, "conduction_spin_splitting_meV": 200}, "structure": {"cell": {"a": 8.015, "b": 6.603, "c": 5.605}, "sites": [["K", "4b", 0.2408, 0.1852, 0], ["Pb", "2a", 0, 0.7091, 0.0036], ["Ge", "2a", 0, 0.3521, 0.5261], ["O", "2a", 0, 0.4152, 0.8376], ["O", "2a", 0, 0.5879, 0.3701], ["O", "4b", 0.1843, 0.216, 0.4763]], "relaxed_in": "r²SCAN", "starting_structure": "a calculated one from the Alexandria database"}, "ground_state": {"method": "r²SCAN", "program": "dft", "energy_above_hull_meV_per_atom": 31, "magnetic_order": "none"}, "notes_on_the_results": {"notes": ["Without the coupling, neither edge is a threefold level that lies clear of the other bands, so no split-off energy is given.", "Spins at the valence edge: the band's two branches lie 2.6 meV apart. The edge lies 0.016 Å⁻¹ from the zone-boundary point k = (0.5, 0.5, 0), where time reversal makes them meet, and 4.8 meV higher than the band there. That is more than the splitting, so the edge has been moved by something else, and no linear coefficient describes it.", "Spins at the conduction edge: the band's two branches lie 199 meV apart. The edge is a valley away from the k-points at which time reversal makes them meet, so it has no linear coefficient. Of such points the band comes nearest to the edge at the zone-boundary point k = (0.5, 0.5, 0), 38 meV higher, near which its branches part by 2αk, with α of 0.68 eV Å along [0 0 1], 0.24 along [1 0 0], and next to nothing at right angles to both."]}, "run_times": {"this_property": ["r²SCAN+SOC single point with band energies (16 atoms, 36 k-points, with a search for the band edges over many further k-points): 87 s on 16 vCPUs (Intel Xeon)."]}}